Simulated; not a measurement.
{"formula": "MgZnS2", "space_group": "Pmc2_1", "property": "Seebeck coefficient against doping and temperature", "of": {"carriers": "holes"}, "method": {"name": "Boltzmann equation at a constant relaxation time, on HSE06's bands with spin–orbit coupling, as our own script fitted them to its levels and r²SCAN's", "program": "The DFT code and BoltzTraP2 26.3.1", "known_error": "In our only tests with gaps over 1 eV in r²SCAN, on three oxides and TiCoSb, whose gaps reach 2.2 eV, it fell short of all 14 measured coefficients, typically by a third."}, "notes": ["BoltzTraP2 interpolated the bands from 136 k-points that symmetry leaves distinct, and misses further points near the edges by about 1 meV.", "Each mass is that of one parabolic band with as many holes and the same conductivity or Seebeck coefficient.", "The values without an axis are for grains of all orientations side by side.", "While one sign of carrier conducts, the coefficient depends on how the relaxation time changes with energy, and not on its length. The second set of values has scattering in proportion to the density of states, which in doped crystals missed measurements by more, nearly always falling short, and sometimes had the wrong sign.", "Doping only moves the Fermi level in the static crystal's bands, which is crude at 10²¹ per cm³. Phonon drag and polarons are left out, and whether the crystal can be so doped or so heated isn't calculated.", "The remaining notes are on the crystal's structure and ground state.", "The gap in r²SCAN is typically 20 to 30% too narrow, by our tests."], "caution": "Some of these results are doubtful; see the notes after them.", "structure": {"cell": {"a": 3.906, "b": 6.795, "c": 6.368}, "sites": [["Mg", "2a", 0, 0.1708, 0], ["Zn", "2b", 0.5, 0.336, 0.5], ["S", "2a", 0, 0.1737, 0.3853], ["S", "2b", 0.5, 0.3434, 0.8679]], "relaxed_in": "r²SCAN", "starting_structure": "a calculated one from the Alexandria database"}, "values": {"net_doping_per_cm3": [1e+18, 1e+19, 1e+20, 1e+21], "seebeck_coefficient_microvolt_per_K": {"300 K": [604, 408, 222, 90], "600 K": [717, 519, 325, 149], "900 K": [772, 574, 377, 189]}, "seebeck_coefficient_with_scattering_by_density_of_states_microvolt_per_K": {"300 K": [531, 335, 155, 57], "600 K": [645, 447, 256, 106], "900 K": [709, 511, 316, 142]}, "seebeck_coefficient_by_axis_microvolt_per_K": {"a": {"300 K": [607, 410, 225, 92], "600 K": [720, 523, 328, 152], "900 K": [777, 579, 382, 193]}, "b": {"300 K": [602, 405, 220, 85], "600 K": [711, 513, 318, 142], "900 K": [763, 565, 368, 179]}, "c": {"300 K": [604, 407, 222, 90], "600 K": [719, 521, 326, 152], "900 K": [774, 576, 379, 190]}}, "conductivity_over_relaxation_time_1e18_per_ohm_m_s": {"300 K": [0.017, 0.17, 1.7, 17], "600 K": [0.017, 0.17, 1.7, 17], "900 K": [0.016, 0.16, 1.6, 16]}, "conductivity_over_relaxation_time_by_axis_1e18_per_ohm_m_s": {"a": {"300 K": [0.019, 0.19, 1.9, 19], "600 K": [0.019, 0.19, 1.9, 19], "900 K": [0.019, 0.19, 1.9, 19]}, "b": {"300 K": [0.014, 0.14, 1.4, 13], "600 K": [0.013, 0.13, 1.3, 13], "900 K": [0.013, 0.13, 1.2, 12]}, "c": {"300 K": [0.018, 0.18, 1.8, 18], "600 K": [0.018, 0.18, 1.8, 18], "900 K": [0.018, 0.18, 1.8, 17]}}, "fermi_level_below_the_valence_band_top_eV": {"300 K": [-0.11, -0.05, 0.02, 0.14], "600 K": [-0.29, -0.17, -0.05, 0.12], "900 K": [-0.49, -0.31, -0.13, 0.09]}, "conductivity_mass_in_electron_masses": {"300 K": [1.6, 1.6, 1.7, 1.7], "600 K": [1.7, 1.7, 1.7, 1.7], "900 K": [1.7, 1.7, 1.7, 1.8]}, "seebeck_mass_in_electron_masses": {"300 K": [2.4, 2.4, 2.5, 3.2], "600 K": [2.8, 2.8, 2.9, 3.0], "900 K": [2.9, 2.9, 2.9, 2.9]}, "highest_power_factor_over_relaxation_time_1e10_W_per_m_K2_s": {"300 K": 14, "600 K": 37, "900 K": 57}, "doping_at_that_power_factor_per_cm3": {"300 K": 9e+20, "600 K": 1e+21, "900 K": 1e+21}, "seebeck_coefficient_at_that_power_factor_microvolt_per_K": {"300 K": 95, "600 K": 149, "900 K": 189}, "with_a_coefficient_of_at_least_100_microvolt_per_K": {"highest_power_factor_over_relaxation_time_1e10_W_per_m_K2_s": {"300 K": 13}, "doping_at_that_power_factor_per_cm3": {"300 K": 8e+20}, "seebeck_coefficient_at_that_power_factor_microvolt_per_K": {"300 K": 101}}, "gap_of_these_bands_eV": 3.86}, "ground_state": {"method": "r²SCAN", "program": "dft", "energy_above_hull_meV_per_atom": 26, "magnetic_order": "none"}, "notes_on_the_results": {"notes": ["The bands are r²SCAN's, corrected by a fit to HSE06's own levels at 46 k-points. Near the edges the fit misses a point that is left out of it by about 1 meV, on average.", "The bands have a gap of 3.86 eV, against a gap of 3.29 eV in r²SCAN with spin–orbit coupling.", "Within 0.3 eV of their top, the valence bands have maxima at Γ (one valley, shared by 2 bands) and at Γ (one valley, 0.08 eV lower).", "The highest power factor is sought among the dopings of 10¹⁷ to 10²¹ per cm³ that give the coefficient the carriers' own sign, and leave the Fermi level within 0.5 eV of the gap. At 600 and 900 K it is still rising at one of those limits. At 300 K its coefficient is under 100 μV/K in size, so the carriers' own conduction of heat would leave a poor thermoelectric."]}, "run_times": {"this_property": ["r²SCAN+SOC single point with band energies, 3 runs (8 atoms, 54 k-points): from 11 s (bands at 52 k-points) to 20 s (bands at 71 k-points) on 16 vCPUs (AMD EPYC), summing to 42 s.", "r²SCAN+SOC single point with band energies (8 atoms, 54 k-points, bands at 12 k-points): 16 s on 4 vCPUs (AMD EPYC).", "Gaussian-process model of a hybrid's correction to the bands, 3 runs: 1 to 3 s each on 4 vCPUs (Intel Xeon), summing to 6 s.", "HSE06+SOC single point with band energies, 2 runs (8 atoms, 45 k-points, light settings): 68 s (bands at 15 k-points) and 83 s (bands at 19 k-points) on 16 vCPUs (AMD EPYC).", "BoltzTraP2, band interpolation and Boltzmann transport (8 atoms, 18 bands, 136 irreducible k-points): 7 s on 4 vCPUs (Intel Xeon).", "BoltzTraP2, band interpolation and search for valleys (8 atoms, 18 bands, 136 irreducible k-points): 3 s on 4 vCPUs (Intel Xeon).", "Together these used 54 vCPU-minutes."]}}